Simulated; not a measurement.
{"formula": "PbHfO3", "space_group": "Pbam", "property": "relaxed structure and ground state", "method": {"name": "rev-vdW-DF2", "program": "VASP 6.6.1", "in_general": "The crystal is relaxed with density functional theory in VASP, a plane-wave PAW code, using rev-vdW-DF2, a nonlocal van der Waals functional, with spin. DFT starts from a learned potential's guess (PET-MAD or PET-OMat) where that lies near the starting structure, and from the starting structure too where the guess goes far. A few collinear magnetic orders are tried wherever a moment survives, and the relaxation keeps the starting symmetry unless such an order lowers it. All this is at 0 K, for perfectly ordered crystals, without zero-point energy, spin–orbit coupling or a Hubbard U. VASP gives the energies, forces and stresses, and our own optimiser moves the atoms and the cell, with the stress corrected for the finite cutoff.", "caveats": ["Spin–orbit coupling, which is left out, may narrow this gap. In our tests on 186 insulators with lead, pooled over methods from PBE and r²SCAN to hybrids and G₀W₀, it took 0.3 eV off the gap in the median, and up to 1.4."]}, "values": {"volume_Å3_per_atom": 14.14, "density_g_per_cm3": 10.19, "formation_energy_eV_per_atom": -2.692, "band_gap_eV": 2.65, "least_direct_gap_eV": 2.66, "magnetic_order": "none"}, "structure": {"cell": {"a": 5.862, "b": 11.758, "c": 8.205}, "sites": [["Pb", "4g", 0.2151, 0.1286, 0], ["Pb", "4h", 0.211, 0.1229, 0.5], ["Hf", "8i", 0.2441, 0.3755, 0.2504], ["O", "4e", 0, 0, 0.2942], ["O", "4f", 0, 0.5, 0.2723], ["O", "4g", 0.2083, 0.905, 0], ["O", "4h", 0.2313, 0.8441, 0.5], ["O", "8i", 0.0254, 0.2404, 0.2191]], "relaxed_in": "rev-vdW-DF2", "starting_structure": "a measured one from the Crystallography Open Database", "before_relaxation": {"space_group": "Pbam", "cell": {"a": 5.84, "b": 11.706, "c": 8.175}, "sites": [["Pb", "4g", 0.2072, 0.1298, 0], ["Pb", "4h", 0.2114, 0.1232, 0.5], ["Hf", "8i", 0.2421, 0.3745, 0.2545], ["O", "4e", 0, 0, 0.2932], ["O", "4f", 0, 0.5, 0.265], ["O", "4g", 0.1996, 0.9017, 0], ["O", "4h", 0.2329, 0.8439, 0.5], ["O", "8i", 0.028, 0.241, 0.219]]}}, "measured": ["Measured at an unlisted temperature: a = 5.840 Å, b = 11.706 Å and c = 8.175 Å (Philosophical Magazine, Part A 79, 847, 1999; COD 1521291). The relaxed volume is 1.2% larger. In the measured cell, the relaxed fractional coordinates put every atom within 0.07 Å of its measured place."], "notes_on_the_results": {"notes": ["Relaxed PbHfO₃: space group Pbam, 40 atoms in the primitive cell, 14.14 Å³ per atom, 10.19 g/cm³", "Neighbours: Pb1 has 6 O (4 at 2.49 to 2.63 and 2 at 2.98 Å) [4 more O at 3.12 to 3.17 Å]. Pb2 has 8 O at 2.54 to 2.91 Å [4 more O at 3.28 to 3.36 Å]. Hf has 6 O at 2.06 to 2.15 Å [HfO₆ octahedron, angles 83 to 97°]. O1, O3 and O4 have 2 Hf at 2.09 to 2.13 Å (156 to 161° apart) and 2 Pb at 2.51 to 2.63 Å. O2 has 2 Hf at 2.06 Å (170° apart) and 2 Pb at 2.91 Å. O5 has 2 Hf at 2.06 and 2.15 Å (162° apart) and 3 Pb (1 at 2.49, 1 at 2.90 and 1 at 2.98 Å). The shortest Pb–Hf distance is 3.42 Å and Pb–Pb 3.80 Å.", "Formation energy: −2.692 eV per atom, from fcc Pb (space group Fm-3m), hcp Hf (space group P6_3/mmc) and O₂ molecules.", "Magnetism: no moments survive from a start with parallel spins.", "Band gap (rev-vdW-DF2): 2.65 eV, indirect, from the zone-boundary point k = (0.5, 0, 0) to Γ. The least direct gap is 2.66 eV, at Γ. Spin–orbit coupling, which is left out, may narrow this gap. In our tests on 186 insulators with lead, pooled over methods from PBE and r²SCAN to hybrids and G₀W₀, it took 0.3 eV off the gap in the median, and up to 1.4. Here k is in the reciprocal axes of the conventional cell."]}, "run_times": {"this_calculation": ["The learned potential PET-MAD, first guess at the structure, which DFT may not use (40 atoms): 22 s on 4 vCPUs (AMD EPYC).", "VASP, rev-vdW-DF2 single point, 2 runs (40 atoms): 4.5 min (12 k-points, spin-polarised, light settings) and 9.4 min (36 k-points) on 32 vCPUs (AMD EPYC).", "The learned potential PET-OMat, finite-difference Hessian to precondition DFT's relaxation (40 atoms): 12 s on 4 vCPUs (AMD EPYC).", "VASP, rev-vdW-DF2 relaxation (40 atoms, 12 k-points, 4 steps): 13 min on 32 vCPUs (AMD EPYC).", "VASP, rev-vdW-DF2 single point with band energies (40 atoms, 16 k-points, bands at 62 k-points): 37 min on 32 vCPUs (AMD EPYC).", "Together these used 34 vCPU-hours."]}}